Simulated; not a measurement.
{"material": "amorphous MgZrO₃ on Ge", "family": "amorphous insulators on silicon, germanium and other cubic channels", "design": {"channel": "Ge", "host": "Mg", "guest": "Zr", "share": 0.5, "nitrogen": 0}, "what": "one cell of amorphous MgZrO₃", "formula": "Mg22Zr22O66", "method": "Quenched from the melt with the learned potential PET-MAD, which also gave the vibrations, and relaxed with its cell in r²SCAN (our DFT code). The gap with vibrations is from one snapshot, so its difference from the gap at rest is noisy. A gap is at Γ. It passes over one filled level for every 20 anions, and up to as many empty ones that are spread over fewer than ten atoms. The optical permittivity is from r²SCAN in VASP.", "check_against_measurements": {"summary": "This method failed its check, against internal photoemission from one group on 12 channels and photoemission from seven groups on silicon. Between channels, a change in the insulator's conduction edge over the channel's valence edge was 0.68 eV off (root mean square), where 0.5 was allowed and predicting no change gives 0.70. A change of insulator was 0.69 eV off for electrons, against 0.64, and 0.87 for holes, against 0.92. Without silica, both were about twice as far off as predicting no change. Against internal photoemission, the conduction edges of insulators other than silica lay 0.5 eV too low on silicon, on average, and 0.5 eV too high on germanium. Barriers for holes were 0.7 eV too high on average, and Al₂O₃'s and HfO₂'s on silicon 0.9 to 2.3 eV too high. Nine of the alloy channels weren't compared, SiGe among them. The channel's gap, which the barrier for electrons subtracts, is unchecked, as are the density, the permittivity and the bonds.", "properties": {}}, "caveats": ["By our own rule, a cell is partly crystallised if its cations' strongest Bragg peak is over half a perfect crystal's. Glassy ones have 0.15 to 0.4 of it, and some lie between.", "The hybrid's gaps of these glasses can miss those of real films by about 2 eV either way. Silica's is 9.9 eV against a measured 8.9 (Afanas'ev and Stesmans, 2000)."], "quench_ps": 14.1, "partly_crystallised": false, "density_g_cm3": 4.344, "optical_permittivity_zz": 3.754, "gap_ev": {"r2scan": 4.339, "hse06": 5.414, "dielectric_dependent_pbe0": 6.33, "dielectric_dependent_pbe0_with_vibrations": 6.132}, "cations": {"Mg": {"anions_around": 4.818, "median_bond_angstrom": 2.029}, "Zr": {"anions_around": 6.409, "median_bond_angstrom": 2.123}}, "largest_force_left_ev_angstrom": 0.033, "structure_from_learned_potential": {"lattice_angstrom": [[11.129, 0.0, 0.0], [0.0, 11.129, 0.0], [0.0, 0.0, 11.129]], "sites_fractional": [["Mg", 0.8589, 0.6132, 0.2209], ["O", 0.4623, 0.6628, 0.3563], ["O", 0.2167, 0.5641, 0.3978], ["Zr", 0.322, 0.4222, 0.4681], ["O", 0.645, 0.3585, 0.7006], ["Zr", 0.9544, 0.1208, 0.191], ["O", 0.0875, 0.0036, 0.5179], ["O", 0.8314, 0.9295, 0.5191], ["Zr", 0.4065, 0.0187, 0.8201], ["O", 0.8931, 0.304, 0.1455], ["O", 0.015, 0.0081, 0.8066], ["O", 0.3527, 0.276, 0.0054], ["O", 0.5117, 0.18, 0.8417], ["Zr", 0.8726, 0.6429, 0.9229], ["O", 0.8115, 0.4854, 0.0061], ["Mg", 0.2046, 0.2154, 0.9037], ["Zr", 0.7223, 0.3841, 0.8729], ["Zr", 0.0058, 0.3904, 0.0118], ["Zr", 0.2626, 0.9928, 0.1075], ["O", 0.6784, 0.583, 0.847], ["Zr", 0.0251, 0.3959, 0.7103], ["O", 0.4187, 0.4375, 0.7597], ["O", 0.5652, 0.4059, 0.9838], ["Zr", 0.675, 0.9816, 0.6524], ["O", 0.1808, 0.8244, 0.0188], ["Mg", 0.5863, 0.5326, 0.6979], ["O", 0.1573, 0.5285, 0.6829], ["Mg", 0.1859, 0.8587, 0.5684], ["O", 0.5766, 0.9416, 0.809], ["Zr", 0.4521, 0.2705, 0.6968], ["O", 0.2649, 0.9693, 0.7046], ["O", 0.7385, 0.8098, 0.7102], ["Zr", 0.8916, 0.1358, 0.9057], ["Mg", 0.6351, 0.5513, 0.0613], ["Zr", 0.5058, 0.7096, 0.5221], ["O", 0.0323, 0.5689, 0.9851], ["Mg", 0.1713, 0.0836, 0.3528], ["Mg", 0.713, 0.5418, 0.3997], ["O", 0.9903, 0.7741, 0.844], ["O", 0.4656, 0.0405, 0.0463], ["O", 0.6946, 0.1144, 0.5227], ["O", 0.25, 0.6442, 0.1662], ["Mg", 0.194, 0.1385, 0.6108], ["O", 0.7068, 0.5187, 0.2212], ["O", 0.3189, 0.5863, 0.9191], ["Zr", 0.5323, 0.2096, 0.0238], ["Mg", 0.1849, 0.4941, 0.2362], ["O", 0.0454, 0.2009, 0.3267], ["O", 0.49, 0.6933, 0.7186], ["O", 0.1996, 0.7539, 0.722], ["Mg", 0.0418, 0.6641, 0.715], ["Mg", 0.6644, 0.2844, 0.5334], ["O", 0.9191, 0.5407, 0.7644], ["Mg", 0.8064, 0.744, 0.5577], ["O", 0.8981, 0.9574, 0.2847], ["O", 0.9924, 0.7397, 0.5656], ["Mg", 0.5188, 0.9496, 0.1917], ["O", 0.7816, 0.1514, 0.2773], ["O", 0.7153, 0.2219, 0.9647], ["O", 0.3042, 0.1088, 0.465], ["O", 0.0252, 0.5715, 0.2531], ["Zr", 0.5969, 0.7665, 0.8586], ["Mg", 0.8108, 0.8749, 0.1182], ["O", 0.756, 0.8005, 0.9449], ["O", 0.1309, 0.7864, 0.3834], ["O", 0.2025, 0.3201, 0.5389], ["Zr", 0.4354, 0.9964, 0.4902], ["O", 0.0082, 0.2231, 0.6308], ["Zr", 0.3104, 0.603, 0.7342], ["Mg", 0.3945, 0.4299, 0.9355], ["O", 0.5906, 0.8758, 0.5121], ["O", 0.902, 0.7267, 0.1006], ["O", 0.1449, 0.3816, 0.1175], ["O", 0.3629, 0.8548, 0.1911], ["O", 0.524, 0.0487, 0.3436], ["Mg", 0.2708, 0.2792, 0.1588], ["O", 0.3091, 0.1251, 0.2241], ["Mg", 0.9468, 0.0557, 0.6257], ["Mg", 0.0762, 0.6911, 0.1062], ["O", 0.8072, 0.0539, 0.7553], ["Mg", 0.9842, 0.8879, 0.4237], ["O", 0.1204, 0.3608, 0.8585], ["Mg", 0.0334, 0.2963, 0.4676], ["O", 0.8638, 0.0246, 0.0397], ["O", 0.6749, 0.8949, 0.2281], ["O", 0.5644, 0.2615, 0.1997], ["O", 0.0398, 0.1852, 0.0058], ["Zr", 0.0269, 0.61, 0.4339], ["O", 0.3878, 0.8427, 0.8964], ["O", 0.4907, 0.0699, 0.6451], ["Zr", 0.1498, 0.8906, 0.8444], ["O", 0.1111, 0.0076, 0.1954], ["O", 0.3885, 0.5663, 0.5674], ["O", 0.4765, 0.3067, 0.5105], ["O", 0.8937, 0.316, 0.8471], ["Zr", 0.2943, 0.7279, 0.3263], ["O", 0.9889, 0.4569, 0.5187], ["O", 0.2444, 0.0406, 0.9315], ["Mg", 0.4391, 0.2118, 0.3266], ["O", 0.348, 0.8323, 0.4868], ["O", 0.8473, 0.6594, 0.3943], ["Mg", 0.859, 0.8883, 0.8236], ["O", 0.3295, 0.3674, 0.2978], ["O", 0.298, 0.1964, 0.7474], ["O", 0.5332, 0.6927, 0.0268], ["Zr", 0.3536, 0.7243, 0.0291], ["O", 0.6552, 0.611, 0.5483], ["Zr", 0.734, 0.325, 0.2336], ["Zr", 0.7333, 0.0005, 0.3663], ["O", 0.7382, 0.3696, 0.4057]]}, "structure_after_r2scan": {"lattice_angstrom": [[10.993, -0.09, 0.149], [-0.09, 11.206, -0.029], [0.149, -0.029, 11.167]], "sites_fractional": [["Mg", 0.8571, 0.6118, 0.222], ["O", 0.4655, 0.6621, 0.3591], ["O", 0.2166, 0.5632, 0.3978], ["Zr", 0.3226, 0.4234, 0.4688], ["O", 0.6476, 0.361, 0.7008], ["Zr", 0.9555, 0.1233, 0.1892], ["O", 0.0884, 0.0009, 0.514], ["O", 0.8313, 0.9256, 0.518], ["Zr", 0.4074, 0.0203, 0.8171], ["O", 0.8957, 0.3069, 0.1452], ["O", 0.0192, 0.0032, 0.8075], ["O", 0.3479, 0.2722, 0.0083], ["O", 0.5099, 0.1811, 0.8418], ["Zr", 0.8743, 0.6439, 0.9265], ["O", 0.8073, 0.4856, 0.0059], ["Mg", 0.2018, 0.213, 0.9035], ["Zr", 0.7245, 0.3874, 0.8714], ["Zr", 0.0085, 0.3924, 0.0102], ["Zr", 0.2665, 0.9897, 0.1036], ["O", 0.6811, 0.5862, 0.8433], ["Zr", 0.0293, 0.3931, 0.7088], ["O", 0.4177, 0.4384, 0.7609], ["O", 0.5604, 0.4068, 0.981], ["Zr", 0.6764, 0.982, 0.6521], ["O", 0.1763, 0.8231, 0.0228], ["Mg", 0.5871, 0.5332, 0.6979], ["O", 0.1582, 0.5289, 0.6808], ["Mg", 0.1812, 0.8563, 0.5705], ["O", 0.574, 0.9388, 0.807], ["Zr", 0.4524, 0.2731, 0.6982], ["O", 0.2712, 0.9677, 0.6987], ["O", 0.7399, 0.8099, 0.7102], ["Zr", 0.888, 0.1358, 0.906], ["Mg", 0.6282, 0.5489, 0.0662], ["Zr", 0.5041, 0.7119, 0.524], ["O", 0.0328, 0.5704, 0.9877], ["Mg", 0.1725, 0.081, 0.3512], ["Mg", 0.7075, 0.5414, 0.3999], ["O", 0.992, 0.7707, 0.8431], ["O", 0.4671, 0.0404, 0.0471], ["O", 0.7087, 0.1165, 0.5276], ["O", 0.2534, 0.6417, 0.1661], ["Mg", 0.1924, 0.142, 0.6088], ["O", 0.7031, 0.5167, 0.2224], ["O", 0.3164, 0.5863, 0.9201], ["Zr", 0.5285, 0.2117, 0.0238], ["Mg", 0.1863, 0.4923, 0.2362], ["O", 0.0539, 0.2049, 0.3221], ["O", 0.4899, 0.6932, 0.7199], ["O", 0.2017, 0.7527, 0.7224], ["Mg", 0.0425, 0.6607, 0.7138], ["Mg", 0.6702, 0.2842, 0.5353], ["O", 0.9216, 0.5355, 0.7691], ["Mg", 0.8063, 0.7422, 0.5578], ["O", 0.9, 0.9621, 0.2856], ["O", 0.9955, 0.7374, 0.5662], ["Mg", 0.5185, 0.9563, 0.1955], ["O", 0.7821, 0.1541, 0.2802], ["O", 0.7141, 0.2252, 0.9644], ["O", 0.306, 0.1136, 0.4633], ["O", 0.0241, 0.5686, 0.2527], ["Zr", 0.6033, 0.7648, 0.8558], ["Mg", 0.8089, 0.8752, 0.1159], ["O", 0.7599, 0.8029, 0.9442], ["O", 0.129, 0.7835, 0.3743], ["O", 0.1998, 0.3231, 0.5429], ["Zr", 0.4306, 0.9972, 0.4968], ["O", 0.0069, 0.2203, 0.6284], ["Zr", 0.3108, 0.603, 0.7372], ["Mg", 0.3851, 0.428, 0.9374], ["O", 0.5877, 0.8803, 0.5149], ["O", 0.8991, 0.7261, 0.1027], ["O", 0.1483, 0.3844, 0.113], ["O", 0.3637, 0.8542, 0.1908], ["O", 0.5257, 0.0505, 0.3513], ["Mg", 0.2608, 0.2722, 0.1647], ["O", 0.3128, 0.1204, 0.2242], ["Mg", 0.9451, 0.0549, 0.6206], ["Mg", 0.0762, 0.69, 0.1109], ["O", 0.8095, 0.0504, 0.7569], ["Mg", 0.9847, 0.8862, 0.4185], ["O", 0.1254, 0.3621, 0.8562], ["Mg", 0.0328, 0.2967, 0.4654], ["O", 0.8586, 0.0299, 0.0444], ["O", 0.6736, 0.8973, 0.2312], ["O", 0.5637, 0.2597, 0.1992], ["O", 0.0382, 0.1872, 0.0024], ["Zr", 0.0255, 0.6081, 0.4329], ["O", 0.3764, 0.8458, 0.8965], ["O", 0.4964, 0.075, 0.6439], ["Zr", 0.1535, 0.8862, 0.847], ["O", 0.1108, 0.0131, 0.1886], ["O", 0.3879, 0.5669, 0.5679], ["O", 0.4769, 0.3112, 0.5133], ["O", 0.8955, 0.314, 0.8459], ["Zr", 0.2972, 0.7267, 0.325], ["O", 0.9873, 0.456, 0.5194], ["O", 0.2439, 0.0403, 0.9306], ["Mg", 0.4357, 0.2083, 0.329], ["O", 0.345, 0.8315, 0.485], ["O", 0.8469, 0.6591, 0.3944], ["Mg", 0.8645, 0.8866, 0.8187], ["O", 0.3255, 0.3643, 0.2998], ["O", 0.2959, 0.1957, 0.7455], ["O", 0.5332, 0.6928, 0.0231], ["Zr", 0.3528, 0.7251, 0.0274], ["O", 0.6545, 0.6155, 0.5483], ["Zr", 0.7337, 0.3248, 0.2336], ["Zr", 0.7339, 0.0017, 0.368], ["O", 0.7383, 0.3714, 0.4047]]}, "run_times": ["r²SCAN and HSE06 on the channel's crystal in our DFT code (8 atoms): 44 s on 16 vCPUs (Intel Xeon).", "melt, quench and vibrations of the glass with PET-MAD, 6 runs (110 atoms): 1,913 to 2,056 s each on 4 vCPUs (AMD EPYC).", "r²SCAN relaxation of the glass in our DFT code, 6 runs (110 atoms): 125 to 583 s each on 16 vCPUs (AMD EPYC).", "levels of the glass in our DFT code, once with HSE06 and twice with dielectric-dependent PBE0, 6 runs (110 atoms): 225 to 669 s each on 16 vCPUs (AMD EPYC).", "melt and quench of the insulator on the channel with PET-MAD, 10 runs (239 atoms): 632 to 1,253 s each on 16 vCPUs (AMD EPYC, Intel Xeon).", "r²SCAN relaxation of the stack in our DFT code, 10 runs (239 atoms): 244 to 863 s each on 16 vCPUs (AMD EPYC, Intel Xeon)."]}